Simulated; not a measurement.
{"formula": "K2CrS4", "space_group": "Pnma", "property": "relaxed structure and formation energy", "method": {"name": "r²SCAN+rVV10", "program": "dft"}, "notes": ["A learned potential took the relaxation's first steps, and DFT finished it. No distortion of lower symmetry was looked for, except any that an order of spins or orbitals brings, so the crystal may be unstable against one.", "The hull is built from a list of measured and predicted phases of these elements, in the same method. Most of those were relaxed by a learned potential and then loosely by DFT, which in a few left the potential's cell as it was.", "In our tests the cohesive energies of 22 transition metals missed by 0.4 eV per atom on average, and a compound carries its elements' errors in proportion.", "A label such as K1 counts that element's sites, in the structure's order.", "The formation energy is relative to bcc K, antiferromagnetic bcc Cr and orthorhombic S₈."], "caution": "Some of these results are doubtful; see the notes after them.", "values": {"formation_energy_eV_per_atom": -0.978, "energy_above_hull_meV_per_atom": 110, "cohesive_energy_eV_per_atom": 3.54, "band_gap_eV": 0.7, "gap_is_direct": true, "least_direct_gap_eV": 0.7, "density_g_per_cm3": 2.42, "volume_Å3_per_atom": 25.29, "magnetic_order": "none", "dimensions_of_bonding": 3, "is_polar": false, "nearest_neighbours_Å": {"Cr–S": 2.06, "K–S": 3.1}, "neighbours": {"K1": "9 S at 3.10 to 3.36 Å", "K2": "10 S at 3.33 to 3.72 Å [1 more S at 4.25 Å]", "Cr": "4 S (2 at 2.06, 1 at 2.07 and 1 at 2.09 Å) [CrS₄ tetrahedron]", "S1": "1 Cr at 2.07 Å and 4 K (1 at 3.10, 1 at 3.18 and 2 at 3.35 Å)", "S2": "1 Cr at 2.09 Å and 5 K at 3.23 to 3.46 Å", "S3": "1 Cr at 2.06 Å and 5 K at 3.25 to 3.72 Å"}, "shortest_distances_of_other_pairs_Å": {"K–Cr": 3.77}, "lowest_mixture_of_other_formulas": [{"formula": "K2S3", "space_group": "Cmc2_1", "share_of_atoms": 0.536, "formation_energy_eV_per_atom": -0.972, "structure_is_from": "the Materials Project"}, {"formula": "KCr3S5", "space_group": "C2/m", "share_of_atoms": 0.321, "formation_energy_eV_per_atom": -1.195, "structure_is_from": "the Materials Project"}, {"formula": "KCrS2", "space_group": "R-3m", "share_of_atoms": 0.143, "formation_energy_eV_per_atom": -1.281, "structure_is_from": "the Materials Project"}], "energy_above_that_mixture_meV_per_atom": 110}, "structure": {"cell": {"a": 9.173, "b": 6.62, "c": 11.66}, "sites": [["K", "4c", 0.0442, 0.25, 0.16], ["K", "4c", 0.3387, 0.25, 0.8888], ["Cr", "4c", 0.2497, 0.25, 0.573], ["S", "4c", 0.2146, 0.25, 0.3979], ["S", "4c", 0.4717, 0.25, 0.6114], ["S", "8d", 0.1514, -0.0003, 0.6436]], "relaxed_in": "r²SCAN+rVV10", "before_relaxation": {"source": "a calculated one from the Alexandria database", "space_group": "Pnma", "cell": {"a": 9.477, "b": 6.756, "c": 11.94}, "sites": [["K", "4c", 0.0413, 0.25, 0.1603], ["K", "4c", 0.3451, 0.25, 0.8915], ["Cr", "4c", 0.2514, 0.25, 0.5743], ["S", "4c", 0.2159, 0.25, 0.4019], ["S", "4c", 0.468, 0.25, 0.6109], ["S", "8d", 0.1568, 0.0019, 0.6445]]}}, "notes_on_the_results": {"notes": ["Learned potentials relaxed some other structures of this formula and put them higher, and DFT didn't calculate them, so one may still be lower.", "No lower state came from starting with parallel spins.", "The band gap is direct, at Γ.", "At its size, the gap in r²SCAN+rVV10 is typically 20 to 40% too narrow, by our tests, and can be under half the real one."], "on_the_method": {"known_error": "On compounds with a large volume per atom in our tests, it missed measured formation enthalpies by 0.06 eV per atom and volumes by 1.7% on average. Its competing phases and elements may have used any of our builds. Put on one zero, their energies agreed within 0.13 meV per atom in nine of ten, but about one magnetic run in fifty ended in another state."}}, "run_times": {"relaxation_and_ground_state": ["The learned potential PET-OMat, first guess at the structure, which DFT may not use (28 atoms): 10 s on 4 vCPUs (AMD EPYC).", "r²SCAN+rVV10 single point, 4 runs (28 atoms): from 14 s (12 k-points, spin-polarised) to 19 s (64 k-points) on 16 vCPUs (Intel Xeon), summing to 64 s.", "r²SCAN+rVV10 single point (28 atoms, 24 k-points, light settings): 25 s on 4 vCPUs (Intel Xeon).", "r²SCAN+rVV10 relaxation (28 atoms, 45 k-points, 6 steps): 25 s on 16 vCPUs (Intel Xeon).", "r²SCAN+rVV10 single point with band energies, 2 runs (28 atoms, 36 k-points): 12 s (bands at 4 k-points) and 30 s (bands at 55 k-points) on 16 vCPUs (Intel Xeon).", "Together these used 37 vCPU-minutes."]}}